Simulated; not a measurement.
{"what": "the O 1s and Si 2p XPS lines at a defect", "defect": "interstitial H", "place": "5.3 Å into the amorphous SiO₂ from interface 2, Si(111) under SiO₂", "stack": "SiO₂ on Si(111)", "series": ["XPS lines: interstitial H in a stack of SiO₂ on Si(111), by its depth at interface 2, Si(111) under SiO₂"], "model": "The clean cell has 273 atoms and is 11.5 × 13.3 Å in the plane. It repeats 18 Å of Si and 12 Å of amorphous SiO₂, with no vacuum. In the plane the Si has r²SCAN's lattice constant (a = 5.444 Å). The film is one small, fully bonded network of about 2.3 g/cm³, which stands in for the glass. The channel's atoms with one, two and three bonds to O number 10, 1 and 0 at interface 1, and 10, 0 and 0 at interface 2. The cell is one of 48 networks that were annealed by switching bonds under a model of springs, with six H atoms on chosen sorts of site. The learned potential PET-MAD relaxed the lowest, and r²SCAN chose among eight for a low energy, a clean gap, a small field in the channel and a usual density. The cell was aged until 47 anneals and pushes with PET-MAD proposed nothing that r²SCAN put 0.01 eV lower. r²SCAN then relaxed its atoms and its period. A real interface has many local structures, and this is only one.", "method": "XPS binding energies by ΔSCF in VASP 6.6.1, with plane waves to 420 eV and PAW potentials, in the screened hybrid HSE06, the meta-GGA r²SCAN and the GGA PBEsol, each self-consistent. A binding energy is the total energy with one core electron taken from one atom, less the ground state's, with the atoms held. The valence electrons relax about the hole. The hole is spherical and has no spin, and the other core electrons are frozen, so there are no multiplets, spin–orbit splittings, satellites or widths. The structures were relaxed beforehand in our DFT code's HSE06. The runs have the one k-point (¼, ¼, ¼). The electron leaves the cell, and the hole's periodic images are removed by this study's own solution of Komsa and Pasquarello's model, with the layers' calculated optical permittivities. That leaves a lone hole at its nearest interface, with the thick layer on each side going on for ever, and with any layer of under 8.5 Å between them as it is. No layer has free carriers. The defect has the lowest form that a search found near its site, from starts that were built by rule or proposed by learned potentials. It's named as it was built, and its bonds show what it became. Only a few of the added and near atoms have a hole. Most near ones were picked for a bond to an added atom or for the largest change of their potential in our DFT code, so they aren't typical. Each charge has the spin that a search for lower electronic states found in our DFT code, and keeps it with the hole. Of the charges that stayed at the defect, those given are up to three that HSE06 has lowest as the Fermi level crosses the gap of Si, with the one at its top, and the neutral one of a bare O vacancy. None under −4 was tried, and those over +4 only for some impurities and added protons. The defect's own images are removed by that model too, with static permittivities, and its cell is lined up with the clean stack at the far atoms. The PAW files are H, O and Si_GW. VASP's warning from BRMIX comes once, as a charged cell's run starts from neutral atoms' densities, and is harmless there. Where mixing didn't settle, a run went on by direct minimisation, and any error from FEXCP is that first try's.", "known_errors": "Against measurements, this study's HSE06 values (r²SCAN's at metals) were off on average by 0.32 eV (28.4%) in 55 shifts of atoms at interfaces or defects (with the right sign in 50 of the 51 of 0.3 eV or more), 0.33 eV (12.1%) in 16 shifts between layers (with the right sign in 16 of the 16 of 0.3 eV or more) and 0.42 eV (42% of a typical shift of 1 eV) in 38 lines counted from another element's or from a metal's Fermi level. Our marks are 25% with nine right signs in ten for each of the first two groups, and 0.5 eV for the third. By those, the first misses. Without GeO₂'s values, whose miss led us to change Ge's PAW file, the first group was 0.29 eV (26.6%) off, and the first misses. 49 more measured values have no calculated one. A measured peak's assignment to a bonding is itself often inferred, and some were measured on another shell, as Ga's and Ge's 3d. Of the shifts in the first two groups, O's 12 were 0.50 eV (32.1%) off; Si's 36 were 0.20 eV (10.8%) off. As a test of the frozen core, HSE06's shifts between gas molecules were set against all-electron ΔSCF in PySCF: O 1s was, on average over 15 shifts, 0.02 eV (1%) off; Si 2p was, on average over 5 shifts, 0.26 eV (12%) too large. In r²SCAN, a cell of twice the area moved six shifts in three clean stacks by up to 0.04 eV (4% of a shift of 1 eV), and a 4 × 4 mesh of k-points by up to 0.01. A shift between two layers includes this model's interface dipole. Its error can only be judged from the band offsets, which have the functional's own error too. In our DFT code's HSE06 its barrier for holes from Si into amorphous SiO₂, as a mean over its interfaces, is 0.90 eV (20%) under the median of 4 laboratories' measurements. Over this study's defects the size checks average 0.02, 0.03 and 0.07 eV at charges 0, ±1 and ±2 (about 9, 3 and 6% of the initial-state changes), though far-reaching forms have none. At ±3 and ±4, where few have one, the correction for the defect's images averages 0.4 eV (25%). No higher charge has one, so those are the least sure. ", "notes": ["The Fermi levels given are this cell's. With the changes of HSE06's energies in a cell of twice the area, another charge is the lowest over 1% of the gap, and charge −1 is never the lowest.", "A hole and its periodic images can pull an empty level under the filled ones, and the lowest state then has electrons in that level, which sudden photoemission need not put there. Where that happened or was likely, or the run didn't settle, the value is instead that of the state which direct minimisation reaches from the ground state's orbitals, with no empty bands, of which VASP warns. That is so in r²SCAN and PBEsol for O267 in charge +1."], "conventions": "A shift is positive where the binding energy is higher, and counts from a layer's mean line in the clean stack: O 1s from that of the amorphous SiO₂ and Si 2p from that of the Si. A mean line is that of the layer's regular inner atoms, with their mean initial state and the mean screening of up to three of them. A shift's initial-state part is that of the core's Kohn–Sham level in the ground state, and its final-state part is the rest, which comes from how the hole is screened. Each binding energy is calculated as a difference from the same line in a gas, and put on an absolute scale by the measured O 1s at 539.9 eV in H₂O (as given in Huang, J. Chem. Theory Comput., 20, 7990, 2024) and Si 2p at 107.3 eV in SiH₄ (as given in Ozaki, arXiv:1607.05544, 2016). A shift uses no measured value. The valence edge of Si is its bulk's, at the layer's middle in the clean stack, in each functional's own bands, and a crystal's includes spin–orbit coupling. Its distance from this cell's last filled level is our DFT code's, with r²SCAN's for PBEsol. A measurement from the Fermi level is higher by that level's height over the edge. An IAO charge is an atom's charge in our DFT code's intrinsic atomic orbitals, in HSE06, without the hole. Atoms keep their numbers in the clean stack. A depth counts from the plane that divides two layers, which an interface's own atoms can lie on either side of. Both interfaces are Si(111) under SiO₂. Added atoms follow the last. A change is an atom's binding energy with the defect, less its own in the clean stack. Places in Å count from the defect's centre, with z across the layers. A size check is what a cell of twice the area, relaxed again, would add to a line's initial-state part, going by the potential at that atom in our DFT code's HSE06. The values don't include it.", "mean_lines_of_the_clean_stack": [{"line": "Si 2p", "layer": "Si", "inner_atoms": 96, "of_which_a_hole_counts_in_the_mean": 1, "shift_eV": "the zero", "Si 2p binding energy from the valence edge of Si, eV": {"HSE06": 99.15, "r²SCAN": 99.3, "PBEsol": 99.62}, "standard_deviation_of_their_initial_state_shifts_in_PBEsol_eV": 0.06, "slope_of_the_layer's_initial_state_shifts_along_z_in_PBEsol_eV_per_nm": 0.0, "part of the line that is screening by the other layers, in the continuum model, eV": 0.03}, {"line": "Si 2p", "layer": "amorphous SiO₂", "inner_atoms": 20, "of_which_a_hole_counts_in_the_mean": 3, "shift_eV": {"HSE06": 3.85, "r²SCAN": 3.96, "PBEsol": 3.58}, "Si 2p binding energy from the valence edge of Si, eV": {"HSE06": 103.0, "r²SCAN": 103.26, "PBEsol": 103.21}, "standard_deviation_of_their_initial_state_shifts_in_PBEsol_eV": 0.15, "slope_of_the_layer's_initial_state_shifts_along_z_in_PBEsol_eV_per_nm": 0.16, "part of the line that is screening by the other layers, in the continuum model, eV": -0.21}, {"line": "O 1s", "layer": "amorphous SiO₂", "inner_atoms": 45, "of_which_a_hole_counts_in_the_mean": 3, "shift_eV": "the zero", "O 1s binding energy from the valence edge of Si, eV": {"HSE06": 532.16, "r²SCAN": 532.48, "PBEsol": 532.66}, "standard_deviation_of_their_initial_state_shifts_in_PBEsol_eV": 0.13, "slope_of_the_layer's_initial_state_shifts_along_z_in_PBEsol_eV_per_nm": 0.16, "part of the line that is screening by the other layers, in the continuum model, eV": -0.2}], "the_same_atoms_in_the_clean_stack": [{"atom": "O267", "place": "5.3 Å into the amorphous SiO₂ from interface 1", "bonds_angstrom": {"Si167": 1.6, "Si159": 1.603}, "bond_angles_degrees": [136], "iao_charge": -0.92, "O 1s shift, eV": {"HSE06": -0.11, "r²SCAN": -0.11, "PBEsol": -0.11}, "parts_of_PBEsol's_shift_eV": {"initial_state": -0.1, "final_state": -0.01}}, {"atom": "Si157", "place": "4.7 Å into the amorphous SiO₂ from interface 1", "bonds_angstrom": {"O259": 1.588, "O220": 1.601, "O241": 1.602, "O230": 1.632}, "iao_charge": 1.86, "Si 2p shift, eV": {"HSE06": 3.8, "r²SCAN": 3.92, "PBEsol": 3.54}, "parts_of_PBEsol's_shift_eV": {"initial_state": 1.22, "final_state": 2.32}}, {"atom": "O241", "place": "6.0 Å into the amorphous SiO₂ from interface 1", "bonds_angstrom": {"Si163": 1.594, "Si157": 1.602}, "bond_angles_degrees": [164], "iao_charge": -0.92, "O 1s shift, eV": {"HSE06": 0.02, "r²SCAN": 0.03, "PBEsol": 0.03}, "parts_of_PBEsol's_shift_eV": {"initial_state": 0.02, "final_state": 0.01}}], "with_the_defect": [{"charge": "+1", "net_spin_moment_mu_B": 0, "Fermi levels at which our DFT code's HSE06 has it lowest of the charges that stayed at the defect, in eV over the valence edge of Si where that layer comes nearest, in a gap of 1.13 eV": [0.0, 1.12], "place": "5.1 Å into the amorphous SiO₂ from interface 1", "new_bonds_angstrom": {"O267–H274": 0.98}, "atoms_with_a_hole": [{"atom": "O267", "which": "bonded to the added H", "place": "5.2 Å into the amorphous SiO₂ from interface 1", "bonds_angstrom": {"H274": 0.977, "Si159": 1.737, "Si167": 1.739}, "bond_angles_degrees": [113, 117, 130], "iao_charge": -0.76, "O 1s shift, eV": {"HSE06": 4.1, "r²SCAN": 4.07, "PBEsol": 3.88}, "parts_of_PBEsol's_shift_eV": {"initial_state": 3.69, "final_state": 0.19}, "change_eV": {"HSE06": 4.21, "r²SCAN": 4.19, "PBEsol": 3.99}, "parts_of_PBEsol's_change_eV": {"initial_state": 3.79, "final_state": 0.2}, "size_check_eV": -0.03}, {"atom": "Si157", "which": "3.1 Å from the defect's centre", "place": "4.7 Å into the amorphous SiO₂ from interface 1", "bonds_angstrom": {"O259": 1.583, "O220": 1.593, "O241": 1.603, "O230": 1.653}, "iao_charge": 1.85, "Si 2p shift, eV": {"HSE06": 4.58, "r²SCAN": 4.68, "PBEsol": 4.26}, "parts_of_PBEsol's_shift_eV": {"initial_state": 1.98, "final_state": 2.28}, "change_eV": {"HSE06": 0.77, "r²SCAN": 0.76, "PBEsol": 0.72}, "parts_of_PBEsol's_change_eV": {"initial_state": 0.76, "final_state": -0.04}, "size_check_eV": -0.05}, {"atom": "O241", "which": "3.0 Å from the defect's centre", "place": "5.9 Å into the amorphous SiO₂ from interface 1", "bonds_angstrom": {"Si163": 1.595, "Si157": 1.603}, "bond_angles_degrees": [167], "iao_charge": -0.92, "O 1s shift, eV": {"HSE06": 0.83, "r²SCAN": 0.82, "PBEsol": 0.79}, "parts_of_PBEsol's_shift_eV": {"initial_state": 0.82, "final_state": -0.03}, "change_eV": {"HSE06": 0.81, "r²SCAN": 0.8, "PBEsol": 0.76}, "parts_of_PBEsol's_change_eV": {"initial_state": 0.8, "final_state": -0.04}, "size_check_eV": -0.01}], "near_atoms_angstrom": {"H274": [0.0, 0.0, 0.0], "O267": [-0.98, 0.03, 0.03], "O230": [2.16, -0.14, -0.69], "Si159": [-1.71, -1.2, -0.96], "Si167": [-1.69, 1.34, 0.91], "O225": [-0.51, -1.53, -1.9], "O251": [-0.4, 2.01, 1.51], "O241": [2.0, 2.09, 0.8], "Si157": [2.74, 1.39, -0.44], "O214": [-2.08, -2.32, 0.08], "O215": [-2.55, 2.06, -0.21], "O194": [-2.6, 0.74, 2.07], "O201": [-2.96, -0.56, -1.66], "Si163": [0.99, 2.81, 1.8], "H151": [2.18, -2.25, 1.61], "Si161": [2.88, -1.09, -1.83], "O213": [1.82, -1.54, -2.95]}, "PBEsol's initial-state changes of the near atoms' lines, with no hole, eV": {"O267 1s": 3.79, "O230 1s": 1.09, "Si159 2p": 1.7, "Si167 2p": 1.7, "O225 1s": 1.3, "O251 1s": 1.26, "O241 1s": 0.8, "Si157 2p": 0.76, "O214 1s": 1.27, "O215 1s": 1.22, "O194 1s": 1.22, "O201 1s": 1.31, "Si163 2p": 0.87, "Si161 2p": 0.76, "O213 1s": 0.7}}, {"charge": "−1", "net_spin_moment_mu_B": 0, "Fermi levels at which our DFT code's HSE06 has it lowest of the charges that stayed at the defect, in eV over the valence edge of Si where that layer comes nearest, in a gap of 1.13 eV": [1.12, 1.13], "place": "6.0 Å into the amorphous SiO₂ from interface 2", "new_bonds_angstrom": {"Si157–H274": 1.5}, "atoms_with_a_hole": [{"atom": "O267", "which": "3.0 Å from the defect's centre", "place": "5.2 Å into the amorphous SiO₂ from interface 1", "bonds_angstrom": {"Si159": 1.601, "Si167": 1.602}, "bond_angles_degrees": [134], "iao_charge": -0.92, "O 1s shift, eV": {"HSE06": -0.84, "r²SCAN": -0.84, "PBEsol": -0.79}, "parts_of_PBEsol's_shift_eV": {"initial_state": -0.76, "final_state": -0.03}, "change_eV": {"HSE06": -0.73, "r²SCAN": -0.73, "PBEsol": -0.68}, "parts_of_PBEsol's_change_eV": {"initial_state": -0.66, "final_state": -0.02}, "size_check_eV": 0.06}, {"atom": "Si157", "which": "bonded to the added H", "place": "5.1 Å into the amorphous SiO₂ from interface 1", "bonds_angstrom": {"H274": 1.501, "O259": 1.648, "O220": 1.699, "O230": 1.745, "O241": 1.776}, "iao_charge": 1.55, "Si 2p shift, eV": {"HSE06": 1.8, "r²SCAN": 1.94, "PBEsol": 1.63}, "parts_of_PBEsol's_shift_eV": {"initial_state": -0.39, "final_state": 2.02}, "change_eV": {"HSE06": -2.0, "r²SCAN": -1.98, "PBEsol": -1.9}, "parts_of_PBEsol's_change_eV": {"initial_state": -1.61, "final_state": -0.29}, "size_check_eV": -0.04}, {"atom": "O241", "which": "2.3 Å from the defect's centre", "place": "5.8 Å into the amorphous SiO₂ from interface 1", "bonds_angstrom": {"Si163": 1.586, "Si157": 1.776}, "bond_angles_degrees": [120], "iao_charge": -0.94, "O 1s shift, eV": {"HSE06": -2.55, "r²SCAN": -2.51, "PBEsol": -2.41}, "parts_of_PBEsol's_shift_eV": {"initial_state": -1.97, "final_state": -0.44}, "change_eV": {"HSE06": -2.57, "r²SCAN": -2.54, "PBEsol": -2.44}, "parts_of_PBEsol's_change_eV": {"initial_state": -1.98, "final_state": -0.46}, "size_check_eV": -0.02}], "near_atoms_angstrom": {"H274": [0.0, 0.0, 0.0], "Si157": [0.74, 0.54, -1.19], "O230": [0.61, -1.11, -1.76], "O241": [0.46, 2.15, -0.5], "Si163": [-0.7, 2.38, 0.55], "O251": [-2.08, 1.56, 0.24], "O259": [2.38, 0.59, -0.98], "H151": [0.38, -2.89, 0.47], "O190": [-0.32, 2.08, 2.13], "O220": [0.44, 1.14, -2.75], "O267": [-2.74, -0.55, -1.11], "Si167": [-3.32, 0.71, -0.31], "O207": [-0.97, -0.2, 3.27], "Si188": [-0.04, 1.1, 3.38], "Si150": [1.64, -2.92, 1.2], "O254": [1.51, -2.01, 2.52], "O238": [1.47, 0.53, 3.36]}, "PBEsol's initial-state changes of the near atoms' lines, with no hole, eV": {"Si157 2p": -1.61, "O230 1s": -2.21, "O241 1s": -1.98, "Si163 2p": -1.09, "O251 1s": -0.73, "O259 1s": -1.27, "O190 1s": -0.72, "O220 1s": -1.55, "O267 1s": -0.66, "Si167 2p": -0.57, "O207 1s": -0.43, "Si188 2p": -0.42, "Si150 2p": -0.58, "O254 1s": -0.5, "O238 1s": -0.44}}], "agreement_of_the_functionals_on_the_changes": {"margin": 0.1, "all methods": {"on_each_atom's_sign": {"agree": 6, "disagree": 0}, "on_each_pair's_order": {"agree": 14, "disagree": 0, "too_close_to_tell": 1}}, "r²SCAN against HSE06": {"on_each_atom's_sign": {"agree": 6, "disagree": 0}, "on_each_pair's_order": {"agree": 14, "disagree": 0, "too_close_to_tell": 1}, "mean_difference": 0.00167, "mean_absolute_difference_as_percent_of_the_mean_size": 0.8, "mean_absolute_difference_in_changes_between_atoms_as_percent_of_their_mean_size": 0.8}, "PBEsol against HSE06": {"on_each_atom's_sign": {"agree": 6, "disagree": 0}, "on_each_pair's_order": {"agree": 14, "disagree": 0, "too_close_to_tell": 1}, "mean_difference": -0.00667, "mean_absolute_difference_as_percent_of_the_mean_size": 5.4, "mean_absolute_difference_in_changes_between_atoms_as_percent_of_their_mean_size": 5.2}}, "median minutes for one hole on 32 CPUs, with each functional starting from the last one's orbitals": {"PBEsol": 4.5, "r²SCAN": 5.6, "HSE06": 20.4}, "run_times": ["single points of the ground state in VASP, in PBEsol, then r²SCAN, then HSE06, 3 runs (273 to 274 atoms): 2,196 to 3,846 s each on 32 vCPUs (AMD EPYC).", "single points with a core hole in VASP, in PBEsol, then r²SCAN, then HSE06, 15 runs (273 to 274 atoms): 1,555 to 3,203 s each on 32 vCPUs (AMD EPYC, Intel Xeon).", "single points with a core hole and no empty bands in VASP, from PBEsol's ground state, in PBEsol, then r²SCAN (274 atoms): 897 s on 32 vCPUs (AMD EPYC)."]}